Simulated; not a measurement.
{"formula": "C22H34Cu2I2O4S4", "space_group": "C2/m", "property": "effective masses", "method": {"name": "r²SCAN+rVV10 without spin–orbit coupling or phonons, as the bare bands' conductivity masses, averaged over each edge's carriers at 300 K", "program": "The DFT code and BoltzTraP2 26.3.1"}, "notes": ["A carrier's mass is the harmonic mean over directions.", "The distance to the next band is the least at one k-point, among the states within 0.1 eV of the edge.", "A density-of-states mass gives the effective density of states at 300 K, and can lie under the conductivity mass where a band isn't parabolic.", "Spin–orbit coupling on its heavy atoms can change the masses markedly.", "Values are capped at 50 mₑ. A heavier mass is only rough, and the interpolation's noise can make it far too light.", "Coordinates of k are in the reciprocal axes of the conventional cell.", "The remaining notes are on the crystal's structure and ground state.", "r²SCAN binds monovalent Cu in halides too weakly against divalent Cu and the metal, by 0.3 to 0.5 eV for each Cu atom in our tests against measurement. So it makes the real CuCl, CuBr and CuI unstable, and halides with less Cu too stable.", "r²SCAN+rVV10 puts Cu's and Ag's filled d levels too high, so such a compound's gap is typically 0.6 to 1.1 eV too narrow, and can close."], "caution": "Some of these results are doubtful; see the notes after them.", "values": {"electron_mass_mₑ": 6.2, "electron_masses_by_direction_mₑ": {"at 5° from c": 2.3, "at 5° from the normal to the bc plane": 30, "along b": "over 50"}, "electron_density_of_states_mass_mₑ": 8.0, "effective_density_of_conduction_states_at_300_K_per_cm3": 5.6e+20, "conduction_bottom_at": "zone-boundary point k = (0.5, 0.5, 0)", "distance_to_the_next_conduction_band_eV": 0.4, "hole_mass_mₑ": 33, "hole_masses_by_direction_mₑ": {"at 2° from c": 14, "at 2° from the normal to the bc plane": 47, "along b": "over 50"}, "hole_density_of_states_mass_mₑ": 12, "effective_density_of_valence_states_at_300_K_per_cm3": 1e+21, "valence_top_at": "zone-boundary point k = (0.5, 0.5, −0.5)", "distance_to_the_next_valence_band_eV": 0.13}, "structure": {"cell": {"a": 8.159, "b": 18.673, "c": 9.286, "beta": 106.4}, "sites": [["Cu", "4i", 0.1692, 0, 0.5552], ["H", "4g", 0, 0.3685, 0], ["H", "8j", 0.0825, 0.1491, 0.1324], ["H", "8j", 0.0846, 0.3668, 0.7806], ["H", "8j", 0.102, 0.4439, 0.6772], ["H", "8j", 0.0769, 0.1559, 0.627], ["H", "8j", 0.1932, 0.1954, 0.0208], ["H", "8j", 0.2156, 0.2389, 0.3716], ["H", "8j", 0.159, 0.2628, 0.7567], ["H", "8j", 0.2095, 0.1305, 0.8027], ["C", "4g", 0, 0.4267, 0], ["C", "8j", 0.01, 0.4624, 0.8708], ["C", "8j", 0.0252, 0.418, 0.7414], ["C", "8j", 0.0806, 0.1972, 0.0637], ["C", "8j", 0.2361, 0.265, 0.272], ["C", "8j", 0.2087, 0.1578, 0.6984], ["O", "8j", 0.086, 0.2608, 0.1493], ["S", "8j", 0.1765, 0.3974, 0.4017], ["I", "4i", 0.0266, 0, 0.2598]], "relaxed_in": "r²SCAN+rVV10", "starting_structure": "a measured one from the Crystallography Open Database"}, "ground_state": {"method": "r²SCAN+rVV10", "program": "dft", "energy_above_hull_meV_per_atom": 147, "magnetic_order": "none"}, "notes_on_the_results": {"notes": ["Electrons, whose edge lies at the zone-boundary point k = (0.5, 0.5, 0): 2.32 mₑ at 5° from c, 30.0 at 5° from the normal to the bc plane and 56 along b, with a harmonic mean of 6.22. Their density-of-states mass, with all bands and valleys, is 7.95 mₑ. At the edge's own wavevector, the next band lies 0.58 eV higher. Among the states within 0.1 eV of the edge, that vertical distance falls to about 0.40 eV.", "Holes, whose edge lies at the zone-boundary point k = (0.5, 0.5, −0.5): 14.2 mₑ at 2° from c, 47.0 at 2° from the normal to the bc plane and 4300 along b, with a harmonic mean of 32.6. Their density-of-states mass, with all bands and valleys, is 12.0 mₑ. At the edge's own wavevector, the next band lies 0.29 eV lower. Among the states within 0.1 eV of the edge, that vertical distance falls to about 0.13 eV."], "on_the_method": {"known_error": "We have no test on bands as narrow as its electrons' and holes', whose masses depend strongly on the functional, and whose real carriers often hop as small polarons."}}, "run_times": {"this_property": ["r²SCAN+rVV10 single point with band energies, 5 runs (68 atoms, 20 k-points): from 11 s (bands at 2 k-points) to 89 s (bands at 320 k-points) on 16 vCPUs (AMD EPYC), summing to 4.3 min.", "BoltzTraP2, band interpolation and Boltzmann transport (68 atoms, 6 bands, 164 irreducible k-points): 2 s on 4 vCPUs (AMD EPYC).", "Together these used 69 vCPU-minutes."]}}